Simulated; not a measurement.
{"formula": "Sc6FeSb2", "space_group": "P-62m", "property": "magnetocrystalline anisotropy and orbital moments", "method": {"name": "r²SCAN with spin–orbit coupling, in the projected form, by second variation, summed by tetrahedra", "program": "dft", "known_error": "On 20 ferromagnetic metals in our tests, given their measured structures and orders, it had the measured easy direction for 16 and the anisotropy constant within a factor of two for 10, but another order can reverse its sign. r²SCAN has no unique form for spins that can tilt. On 60 random magnets with small cells, in the DFT code but with smearing, older PAW data and coarser k-meshes, the spin–orbit part in its multicollinear form, which we trust less, differed from the projected form's by a median of 21%, and had the other sign for 6. In the projected form, second variation came within 10% of self-consistent runs for 56 of the 58 of those that had both."}, "notes": ["The anisotropy is for 0 K, and includes the dipolar energy. We haven't tested the orbital moments against measurements.", "An element's sites are numbered as they come in the structure.", "The remaining notes are on the crystal's structure and ground state.", "r²SCAN puts the magnetic metals Cr, Fe and Co too low in energy beside many of their compounds, so one that has been made can seem unstable, most of all where that element is among its competing phases.", "r²SCAN can give a metal moments that are too large, or that the real one lacks, and can choose the wrong order."], "values": {"anisotropy_constant_MJ_per_m3": -0.13, "anisotropy_energy_meV_per_magnetic_atom": -0.16, "easy_plane_at_right_angles_to": "c", "direction_is_clear_of_the_k_point_error": true, "orbital_moments_μB": {"spins along c": {"Sc1": -0.004, "Sc2": 0.0, "Fe": 0.043}, "spins along a": {"Sc1": 0.0, "Sc2": -0.003, "Fe": 0.043}}}, "structure": {"cell": {"a": 7.645, "c": 3.948}, "sites": [["Sc", "3f", 0.3917, 0, 0], ["Sc", "3g", 0.7637, 0, 0.5], ["Fe", "1a", 0, 0, 0], ["Sb", "2d", "1/3", "2/3", 0.5]], "relaxed_in": "r²SCAN", "starting_structure": "a measured one from the Crystallography Open Database"}, "ground_state": {"method": "r²SCAN", "program": "dft", "energy_above_hull_meV_per_atom": 19, "magnetic_order": "ferromagnetic"}, "notes_on_the_results": {"notes": ["Spin–orbit coupling is added to the collinear state by second variation. In r²SCAN the spin moments within atomic spheres are Sc1 −0.06, Sc2 −0.22, Fe 2.39 μB.", "The spins lie in the plane at right angles to c. Along c they cost 0.157 meV per magnetic atom more, so K = −0.126 MJ/m³, to within about 0.024 from the k-points and how they are summed.", "In meV per magnetic atom, the energy along a less that along c is made of −0.149 from spin–orbit coupling in second variation with smearing, −0.001 from removing the smearing and −0.008 from the dipolar fields between the atoms (without a sample's shape). Half the change in each element's spin–orbit energy is Sc +0.005, Fe −0.182, Sb +0.030. That splits what two elements cause together equally between them, and would add up to the first part if second order were exact.", "Orbital moments are means over a site's atoms, projected on orthogonalised (Löwdin) atomic orbitals, in second variation, and positive where parallel to the atom's spin.", "The dipolar part is summed over the spin density of the run without spin–orbit coupling. It leaves out each atom's field on itself, taking an atom to be all the points that lie nearest to it. With touching spheres as the atoms, it would be −0.010 meV per magnetic atom, in place of −0.008.", "In its projected form, r²SCAN sees the spin density only along the direction that is being tested, so a tilt of the spins away from that direction has no exchange field.", "The finest k-mesh has 2,000 points. The directions' energies are summed on it by tetrahedra, which have no smearing but converge more slowly with the k-mesh. The density, the spin and orbital moments and the elements' shares have a Gaussian smearing of 0.1 eV. The PAW data and the cutoff, of 561 eV, are the defaults of the DFT code."]}, "run_times": {"this_property": ["r²SCAN single point (9 atoms, 250 k-points, spin-polarised): 32 s on 4 vCPUs (Intel Xeon).", "NumPy and SciPy, dipolar sum over the spin density: 6 s on 4 vCPUs (Intel Xeon).", "r²SCAN single point with force-theorem magnetic anisotropy, continued from the converged state (9 atoms, 250 k-points, 2,000-point k-mesh for the non-self-consistent bands, spin-polarised): 3.4 min on 4 vCPUs (Intel Xeon).", "Together these used 16 vCPU-minutes."]}}